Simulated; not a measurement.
{"formula": "La2CoO4", "space_group": "Cmce", "property": "orbital make-up of the electronic states", "method": {"name": "r²SCAN+U (U = 2.3 eV on Co), with Löwdin's projections of the states", "program": "our DFT code", "known_error": "In our tests on eleven compounds of Cr to Ni, VASP's U, which acts on other orbitals than our DFT code's, gave the d states 1 to 9 points more of the valence edge, in one made the lowest empty state another band's, and moved the d states' centre up by up to 0.4 eV and the anion's p down by up to 0.6 in the five where those were compared, while another choice of orbitals often changes a share by 10 to 60% of itself."}, "notes": ["Our DFT code projects the states on free atoms' orbitals, made orthogonal by Löwdin's method, and our own script averages over energy, so counts and shares are approximate.", "A shell's centre is the mean energy of the middle 80% of its filled states, over all its element's atoms, and its marks are the means around their 10% and 90% points. Its count includes its share of the bonds, so a formally empty shell has one too.", "What a shell has below the lowest energy that is counted, as in the 2s bands of N, O and F, is left out, so its count can be short.", "Energies are from the valence-band top, and states are counted down to −12 eV. A shell may have gaps between its marks, so its centre is a mean and needn't be a level. Weight in a distant band can pull a mark far out, and the centre too.", "The U lowers the filled states of the shell that it acts on and raises the empty ones, so these figures depend on its size.", "The shares of the highest filled and the lowest empty state are means over any states that are degenerate with them. Those within 0.3 eV can differ, since a flatter band nearby can outweigh that state.", "The rest of the states lies in shells that aren't named, such as most elements' outer s, or in no orbital, as between the atoms. Most metals' empty p shells aren't projected on, so their neighbours' counts and shares take in part of that weight.", "The d shell of La is wide enough to take in part of the neighbours' states, so its weight in the filled states can be too high.", "The f shell of La is empty in the free atom, so its count is mixed in from other states, and its weight in the filled states depends much on the projection.", "r²SCAN puts the empty f levels of La too low, so their share of the lowest empty states can be too high.", "The remaining notes are on the crystal's structure and ground state.", "In our tests on oxides, the gap in r²SCAN with a U missed measured ones by 0.5 eV on average, and was about as often too wide as too narrow.", "r²SCAN+U can choose the wrong magnetic order, or give one to a crystal that really has none."], "caution": "The crystal's structure or ground state is in some doubt; see the notes after the results.", "structure": {"cell": {"a": 5.465, "b": 12.581, "c": 5.672}, "sites": [["La", "8f", 0, 0.1379, 0.4839], ["Co", "4a", 0, 0, 0], ["O", "8e", 0.25, 0.484, 0.25], ["O", "8f", 0, 0.1814, 0.0653]], "relaxed_in": "r²SCAN+U (U = 2.3 eV on Co)", "starting_structure": "a calculated one from the Open Quantum Materials Database"}, "values": {"filled_shells": {"La 5d": {"electrons_per_atom": 1.2, "centre_eV": -3.5, "lower_mark_eV": -5.0, "upper_mark_eV": -2.0}, "La 4f": {"electrons_per_atom": 0.2, "centre_eV": -2.63, "lower_mark_eV": -4.3, "upper_mark_eV": -1.2}, "Co 3d": {"electrons_per_atom": 7.2, "centre_eV": -2.68, "lower_mark_eV": -5.6, "upper_mark_eV": -0.3}, "O 2p": {"electrons_per_atom": 4.9, "centre_eV": -3.08, "lower_mark_eV": -5.0, "upper_mark_eV": -1.4}}, "shares_within_0.3_eV_of_the_valence_band_top_percent": {"Co 3d": 56, "O 2p": 39, "La 5d": 1, "La 4f": 1, "the rest": 3}, "shares_within_0.3_eV_of_the_conduction_band_bottom_percent": {"La 5d": 59, "La 4f": 25, "O 2p": 7, "Co 3d": 6, "the rest": 4}, "shares_of_the_highest_filled_state_percent": {"O 2p": 62, "Co 3d": 34, "La 4f": 1, "the rest": 3}, "shares_of_the_lowest_empty_state_percent": {"La 5d": 67, "La 4f": 20, "O 2p": 9, "the rest": 4}}, "ground_state": {"method": "r²SCAN+U", "program": "our DFT code", "energy_above_hull_meV_per_atom": 13, "magnetic_order": "antiferromagnetic"}, "notes_on_the_results": {"notes": ["The remaining notes are on the crystal's structure and ground state.", "The electrons with a U may settle in several states, and this is the lowest that a search found in this cell."]}, "run_times": {"this_property": ["Our DFT code, r²SCAN+U single point with density of states (14 atoms, 5×5×5 k-mesh, 1,210-point k-mesh for the density of states, spin-polarised): 65 s on 16 vCPUs (AMD EPYC)."]}}